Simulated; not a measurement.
{"formula": "Ba2PdRuO6", "space_group": "I4/m", "property": "Bader charges", "method": {"name": "r²SCAN, with Bader's analysis of the density", "program": "our DFT code", "known_error": "In our tests on over 100 crystals, our DFT code's and VASP's mean charges of an element differed by 0.01 e in the median, and by about 0.3 e at most, in perchlorates, where our DFT code's match a calculation with all the electrons."}, "notes": ["Sites are numbered by element in the order of the structure's list, and are given only where an element's atoms differ by 0.05 e or more.", "A Bader charge is not an oxidation state: in a salt it's usually smaller, and in an alloy it also counts how the atoms share the space.", "Our own script averages the atoms' charges, and gives any maximum of the density on a bond between two like atoms of a non-metal or metalloid to those atoms.", "Electrons between the atoms, as in an electride, count as an atom's unless the density has a maximum there.", "The remaining notes are on the crystal's structure and ground state.", "Without a U, r²SCAN can turn an insulating oxide or halide with moments into a metal.", "r²SCAN can give a metal moments that are too large, or that the real one lacks, and can choose the wrong order."], "caution": "The crystal's structure or ground state is in some doubt; see the notes after the results.", "values": {"mean_charges_e": {"Ba": 1.61, "Pd": 1.05, "Ru": 2.15, "O": -1.07}, "charges_of_unlike_sites_e": {"O1": -1.16, "O2": -1.03}, "mean_basin_volumes_Å3": {"Ba": 21.8, "Pd": 14.4, "Ru": 9.4, "O": 12.1}}, "structure": {"cell": {"a": 5.444, "c": 9.431}, "sites": [["Ba", "4d", 0, 0.5, 0.25], ["Pd", "2a", 0, 0, 0], ["Ru", "2b", 0, 0, 0.5], ["O", "4e", 0, 0, 0.2963], ["O", "8h", 0.1997, 0.3091, 0]], "relaxed_in": "r²SCAN", "starting_structure": "a calculated one from the Alexandria database"}, "ground_state": {"method": "r²SCAN", "program": "our DFT code", "energy_above_hull_meV_per_atom": 66, "magnetic_order": "antiferromagnetic"}, "notes_on_the_results": {"notes": ["The remaining notes are on the crystal's structure and ground state.", "The ground state leaves out spin–orbit coupling, which is strong on Ru, and can change or remove the moments, and with them the order and any gap."]}, "run_times": {"this_property": ["Our DFT code, r²SCAN single point with Bader charges (20 atoms, 432 k-points, spin-polarised): 57 s on 16 vCPUs (AMD EPYC)."]}}